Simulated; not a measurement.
{"film": "amorphous In–Ga–Zn oxide (In:Ga:Zn = 10:1:1)", "defect": "one added H", "method": "Plane-wave PAW DFT in VASP 6.6.1, with the potentials In_d, Ga_d_GW, Zn, O and H, at 450 eV, in a periodic amorphous cell of about 72 metal atoms, made self-consistent at the one k-point (¼, ¼, ¼). Each run begins with a rough one in PBEsol, which in a charged cell gives a BRMIX warning, as it starts from neutral atoms. Every run is a single point at a structure that r²SCAN relaxed in our DFT code, in a cell that a learned potential had quenched. A defect's structure is a minimum from a search about one site. It needn't be the lowest there, nor its charge the stable one. The cell has one defect for about 100 O, and a uniform background cancels any charge. Its O are matched to the perfect film's by the least movement, which also names any vacant site, and a distance from the defect is from the nearest of that site and its H. r²SCAN and LAK are meta-GGAs, and HSE06 is a screened hybrid. A quadrupole coupling, as NMR sees it, is C_Q = eQV_zz/h, where V_zz is the largest principal value in size of the electric field gradient at the nucleus, with the atoms at rest and no spin. η is that tensor's asymmetry, from 0 to 1, and near 1 the sign of C_Q means little. Q is 2.85783 for ²H, −25.58 for ¹⁷O, 772 for ¹¹⁵In, 107 for ⁷¹Ga and 122 for ⁶⁷Zn, in mb (Pyykkö, Mol. Phys. 116, 1328, 2018), the last good to 8%. The cores are frozen, so their polarisation is left out. The atoms described are any H, any hydroxyl's O, the nearest metal to any H on metal and, where electrons are trapped, the nearby metal or pair of metals whose spheres gain most s electrons in r²SCAN. Beside an H, those must also match the metals that hold the electrons in our DFT code. If that leaves no O or no metal, the most changed one is added, which is that within 4 Å whose 1s level the defect moves most, up or down. In, Ga and Zn count as bonded to O within 2.65, 2.35 and 2.5 Å, and to H within 2.45, 2.2 and 2.25, and H to O within 1.3.", "film's_making": "The film is modelled by 7 cubic, periodic and stoichiometric cells of 177 atoms, with no surface and no hydrogen of their own. A learned potential cooled each from a melt, at 30 K/ps from 1,900 to 700 K, at no pressure. Most compositions were cooled more slowly, but those like this one then tend to crystallise. 1 more of this film's cells was dropped for beginning to crystallise. r²SCAN relaxed the cells to zero pressure, though a cube keeps a shear stress of about 1 GPa, and aged them: it put a vacancy (neutral, and +2) or a proton at each O, or a hydride beside each metal atom, relaxed, undid that and relaxed again, and kept any form that was over 0.04 eV lower with no O–O or metal–metal bond. A wider search can still find lower ones. A sputtered or ALD film isn't made so, and its structure may differ.", "known_errors": "Against PySCF's r²SCAN with all electrons in 11 small molecules, the gradients at In, Ga and Zn were on average 10 to 12% too small with the usual potentials, and 2 to 4% with semicore ones, which free the next s and p shells. With either they were about 4% too small at O, and 3% too large at H. In four cells of amorphous InGaZnO₄, semicore potentials raised In's by 10%, Ga's by 9% and Zn's by 4%. No value here is corrected for that. In five defects' cells with the usual potentials, a cutoff of 600 eV or four k-points moved an element's in r²SCAN by under 1% on average. No larger cell was tried, and no second code has repeated a film.", "lab_check": "Against seven measured couplings of Zn, Ga and O in crystalline oxides and hydroxides, r²SCAN's median miss was 20%, which misses our bar of 15%, LAK's 20% and HSE06's 18%. r²SCAN's were 20 to 26% too small at three Ga, 43% at the one Zn, and up to 17% too large at three O. With semicore potentials, which we tried afterwards, its median miss was 18%. We found none at In or H, or in a film.", "series": "Quadrupole couplings: added H atoms in amorphous In–Ga–Zn oxide (In:Ga:Zn = 10:1:1)", "cell": {"name": "cell 1, site 141", "atoms_with_no_defect": "In60 Ga6 Zn6 O105", "side_Å": 13.34, "film's_density_g/cm³": 6.57}, "charge": "−1", "hydrogen_is": "H on metal", "atoms_within_4_Å_of_the_defect_or_described_below,_by_their_numbers_in_this_cell,_xyz_in_Å": "H 177: 0.00 0.00 0.00; In 39: -0.07 1.50 1.06; In 12: -1.52 -1.37 0.58; O 141: -1.68 0.26 1.98; O 171: -0.12 1.07 -2.40; O 145: 2.62 -0.14 -0.22; O 134: -0.78 -2.31 -1.06; In 20: 2.01 -1.23 1.44; O 73: 0.03 -2.00 1.92; In 51: 1.94 1.23 -1.65; In 18: -0.13 -1.05 -2.64; O 97: 1.15 0.32 2.68; O 114: 0.99 2.75 -0.52; O 140: -1.72 2.45 -0.02; O 101: -3.23 -0.61 -0.64; O 160: 2.00 -0.64 -2.83; O 127: 2.20 -2.74 -0.34; In 25: -0.69 3.10 -1.85; In 24: -0.56 -0.60 3.60; O 126: 0.86 3.02 2.14; Ga 65: 2.99 -1.71 -1.69; In 38: -3.42 1.54 -0.93", "about_this_form": ["This form came from a search for H on metal, which usually isn't the lowest at this charge: in r²SCAN a hydroxyl beside a metal–metal bond is often lower."], "nuclei": [{"nucleus": "²H of atom 177", "is": "an H on metal", "neighbours_(and_how_many_O_each_metal_has)": "In at 1.84 Å (5 O), In at 2.12 Å (5 O); nearest O at 2.61 and 2.63 Å", "C_Q_MHz": {"r²SCAN": 0.039, "LAK": 0.04, "HSE06": 0.04}, "η": {"r²SCAN": 0.57, "LAK": 0.58, "HSE06": 0.56}}, {"nucleus": "¹⁷O of atom 141", "is": "the most changed O within 4 Å", "neighbours_(and_how_many_O_each_metal_has)": "In at 2.13 Å (6 O), In at 2.16 Å (5 O), In at 2.16 Å (6 O), In at 2.23 Å (5 O)", "from_the_defect_Å": 2.61, "in_the_perfect_film": "In at 2.15 Å (5 O), In at 2.15 Å (5 O), In at 2.21 Å (6 O), In at 2.21 Å (6 O)", "moved_from_there_Å": 0.21, "in_the_perfect_film_in_r²SCAN": {"C_Q_MHz": 2.04, "η": 0.18}, "C_Q_MHz": {"r²SCAN": -1.39, "LAK": -1.33, "HSE06": -1.43}, "η": {"r²SCAN": 0.5, "LAK": 0.46, "HSE06": 0.53}}, {"nucleus": "¹¹⁵In of atom 39", "is": "the nearest metal to an H on metal", "neighbours": "O at 2.08, 2.19, 2.23, 2.27 and 2.34 Å; H at 1.84 Å; nearest metal In at 3.25 Å", "from_the_defect_Å": 1.84, "in_the_perfect_film": "O at 2.07, 2.07, 2.10, 2.15 and 2.28 Å; nearest metal In at 3.15 Å", "moved_from_there_Å": 0.21, "in_the_perfect_film_in_r²SCAN": {"C_Q_MHz": 138, "η": 0.49}, "C_Q_MHz": {"r²SCAN": -279, "LAK": -280, "HSE06": -293}, "η": {"r²SCAN": 0.46, "LAK": 0.45, "HSE06": 0.46}}], "other_atoms_within_4_Å": {"columns": "the atom (and its neighbours), its distance from the defect in Å, C_Q in MHz in the perfect film in r²SCAN, the same here in r²SCAN, LAK and HSE06, and η here in r²SCAN", "rows": ["In 12 (5 O and 1 H, was 5 O) 2.12 205 -176 -175 -184 0.99", "O 171 (In3) 2.63 -4.49 -4.59 -4.28 -4.84 0.98", "O 145 (In3Ga, was In3) 2.63 4.32 -1.88 -1.72 -2.05 0.66", "O 134 (In4, was In3) 2.66 3.79 2.85 2.57 3.06 0.43", "In 20 (6 O) 2.76 -182 165 163 174 0.88", "O 73 (In4) 2.77 -2.06 -1.53 -1.36 -1.65 0.58", "In 51 (6 O) 2.82 111 127 126 132 0.48", "In 18 (6 O) 2.85 -194 -174 -172 -185 0.38", "O 97 (In4) 2.93 1.34 -1.41 -1.38 -1.45 0.78", "O 114 (In4) 2.96 -2.72 -1.71 1.63 -1.86 0.94", "O 140 (In4) 2.99 2.52 -2.18 -2.11 -2.25 0.80", "O 101 (In4) 3.34 1.17 0.99 0.99 1.01 0.39", "O 160 (In3Ga) 3.52 -2.63 -2.86 -2.70 -2.98 0.72", "O 127 (In3Ga) 3.53 -1.85 2.26 2.15 2.33 0.11", "In 25 (6 O) 3.67 233 -180 -177 -189 0.91", "In 24 (6 O) 3.70 178 185 184 194 0.69", "O 126 (In4) 3.80 2.37 2.73 2.58 2.84 0.45", "Ga 65 (5 O, was 4 O) 3.84 -11.7 -13.0 -13.2 -13.4 0.81", "In 38 (6 O) 3.86 139 120 118 126 0.48"]}, "run_times": ["r²SCAN ground state, with core levels and field gradients, in VASP, 2 runs (177 to 178 atoms): 646 to 693 s each on 16 vCPUs (AMD EPYC).", "LAK ground state, with core levels and field gradients, in VASP (178 atoms): 854 s on 16 vCPUs (Intel Xeon).", "HSE06 ground state, with core levels and field gradients, in VASP (178 atoms): 3,567 s on 16 vCPUs (Intel Xeon)."]}